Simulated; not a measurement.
{"formula": "K3NaNi2Cl9", "space_group": "P-3m1", "property": "magnetic ground state among collinear orders", "method": {"name": "r²SCAN+U (U = 2.4 eV on Ni)", "program": "dft", "known_error": "On oxides and halides with a U in our tests, it told rightly whether a magnet has a net moment or is an antiferromagnet in 158 of 184, missed measured ordered moments by 0.3 μB on average, and gave an order to 10 of 11 that really have none. Its competing phases and elements may have used any of our builds. Put on one zero, their energies agreed within 0.13 meV per atom in nine of ten, but about one magnetic run in fifty ended in another state."}, "notes": ["The moments are spins alone, and a site's is that within a sphere whose radius is about 0.4 of its atom's shortest bond.", "A label such as Cl1 counts that element's sites, in the structure's order.", "The polarisation is averaged over about 0.1 eV."], "caution": "Some of these results are doubtful; see the notes after them.", "values": {"magnetic_order": "ferromagnetic", "kind_of_order_is_decided_in_this_method": false, "net_moment_μB_per_formula_unit": 3.0, "magnetisation_T": 0.097, "site_moments_μB": {"Ni": 1.52, "Cl1": -0.03}, "spin_polarisation_at_fermi_level_percent": 79, "whole_band_gap_of_the_insulating_spin_eV": 2.3, "list_of_orders": [{"order": "parallel spins", "energy_meV_per_magnetic_atom": 0}, {"order": "spins opposed in none of the Ni–Ni pairs at 4.92 Å and all at 7.07 Å", "energy_meV_per_magnetic_atom": 2.7}, {"order": "spins opposed in 1/6 of the Ni–Ni pairs at 4.92 Å and 1/3 at 7.07 Å", "energy_meV_per_magnetic_atom": 19.3}, {"order": "spins opposed in 1/3 of the Ni–Ni pairs at 4.92 Å and 1/3 at 7.07 Å", "energy_meV_per_magnetic_atom": 35}, {"order": "spins opposed in all of the Ni–Ni pairs at 4.92 Å and all at 7.07 Å", "energy_meV_per_magnetic_atom": 59}]}, "structure": {"cell": {"a": 6.933, "c": 8.686}, "sites": [["K", "1a", 0, 0, 0], ["K", "2d", "1/3", "2/3", 0.3318], ["Na", "1b", 0, 0, 0.5], ["Ni", "2d", "1/3", "2/3", 0.8356], ["Cl", "3e", 0.5, 0, 0], ["Cl", "6i", 0.1743, 0.8257, 0.6871]], "relaxed_in": "r²SCAN+U (U = 2.4 eV on Ni)", "starting_structure": "a calculated one from the Alexandria database"}, "ground_state": {"method": "r²SCAN+U", "program": "dft", "energy_above_hull_meV_per_atom": 79}, "notes_on_the_results": {"notes": ["By their coarse meshes of k-points, the list's energies can be several meV off.", "The magnetic order is undecided, since the lowest states are too close to rank with confidence. One of them has opposed spins and no net moment, and the values are for another. The pairs that Cl bridges at over 140° are Ni–Cl–Ni at 4.92 Å (180°).", "This is the lowest state found from ten collinear starts. The list's distances and energies, per Ni, are from rougher runs with fewer k-points, on the structure relaxed from parallel spins. With the full k-points, and relaxed only where that promised a gain, the best other state lies 2.5 meV per Ni higher. The list leaves out further states, from +35 up.", "The electrons with a U may settle in several states, and this is the lowest that a search found in this cell.", "The ground state's Fermi level lies about 0.2 eV below a gap of about 2.0 eV, with 1 hole between them for every 15 atoms. It is a half-metal, with its gap in the minority spin. The polarisation's average reaches an edge of that gap, so the polarisation isn't a half-metal's 100% in the other spin, and the crystal may only be near one.", "The crystal comes out as a metal with its U, which suits insulators: a U favours moments, and an order of charges or orbitals that would open a gap can be missed."]}}